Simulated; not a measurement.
{"formula": "Hf2ZrRu", "space_group": "P4/mmm", "property": "plasma frequency and Fermi velocity", "method": {"name": "r²SCAN", "program": "The DFT code and BoltzTraP2 26.3.1", "known_error": "In our tests on 28 metals, its plasma frequencies missed the measured ones by 13% in the median and were mostly too high, most of all in the magnets Fe and FeSn, at 1.7 and 2.6 times the measured."}, "notes": ["BoltzTraP2 interpolated the bands from 234 irreducible k-points. The sums over the Fermi surface are at 300 K, without spin–orbit coupling. The plasma frequency is Drude's, unscreened. All electrons are taken to have one mean free path λ, which isn't calculated. Correlations that make electrons heavier are left out."], "values": {"plasma_frequency_eV": 4.79, "rms_fermi_velocity_1e5_m_per_s": 4.65, "resistivity_times_mean_free_path_1e-16_ohm_m2": 10.4, "lowest_plasma_frequency_eV": 3.95, "highest_plasma_frequency_eV": 5.16, "resistivity_times_mean_free_path_along_best_axis_1e-16_ohm_m2": 8.93, "resistivity_times_mean_free_path_along_worst_axis_1e-16_ohm_m2": 15.2}, "structure": {"cell": {"a": 3.249, "c": 7.457}, "sites": [["Hf", "2g", 0, 0, 0.2858], ["Zr", "1c", 0.5, 0.5, 0], ["Ru", "1d", 0.5, 0.5, 0.5]], "relaxed_in": "r²SCAN", "starting_structure": "a calculated one from the Alexandria database"}, "ground_state": {"method": "r²SCAN", "program": "dft", "energy_above_hull_meV_per_atom": 65, "magnetic_order": "none"}, "notes_on_the_results": {"notes": ["The plasma frequency is 5.16 eV in the ab plane and 3.95 along c, with a root mean square of 4.79. On their own k-mesh, these sums have 0.80 states per eV and atom at the Fermi level.", "The resistivity times λ is 8.93 × 10⁻¹⁶ Ω m² in the ab plane and 15.2 along c, with a harmonic mean of 10.4."]}, "run_times": {"this_property": ["r²SCAN single point with band energies, 3 runs (4 atoms, 576 k-points): from 10 s (bands at 105 k-points) to 21 s (bands at 320 k-points) on 4 vCPUs (Intel Xeon), summing to 46 s.", "BoltzTraP2, band interpolation and Boltzmann transport, 2 runs (4 atoms, 5 bands): 4 s (105 irreducible k-points) and 5 s (234 irreducible k-points) on 4 vCPUs (AMD EPYC).", "Together these used 3.7 vCPU-minutes."]}}